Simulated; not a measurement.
{"formula": "YNiCu2Ga4", "space_group": "R-3m", "property": "optical response and colour of a metal", "method": {"name": "r²SCAN", "program": "dft", "known_error": "In our tests on 21 metals, its reflectance near 633 nm missed the measured one by 4 percentage points in the median, but by 19 to 28 in copper, TiN and AuAl₂, and in an earlier test by 38 in VN."}, "notes": ["The spectrum is that of independent particles, without local fields or spin–orbit coupling. The free electrons' damping isn't calculated, but taken as 0.1 eV. The transitions between bands are smeared by 0.1 eV, and their lifetimes, which would smooth peaks and dips, are left out.", "A reflectance is a flat surface's at normal incidence, and the colour is that of its mirror reflection in daylight. They and ε are means over polarisations. The film is free-standing and has that mean ε, and the sunlight is AM1.5G. The sphere is far smaller than the wavelength, and a value for a range is a mean over photon energy. The dip is the lowest clear local minimum from 390 to 750 nm, and its place is only rough.", "r²SCAN puts the filled d bands of Cu too high, so any transitions from them begin too low, in a true metal by some tenths of an eV.", "The lowest plasmon is taken as the first energy at which ε₁ rises through zero with an ε₂ under 2, or under 5 if that zero is sharp. The strongest peak of energy loss can lie far higher. Over 8 eV ε₁ often grazes zero, so the plasmon can be many eV wide, and another zero could have counted. Its energy hasn't been tested against measurement."], "structure": {"cell": {"a": 4.087, "c": 25.863}, "sites": [["Y", "3a", 0, 0, 0], ["Ni", "3b", 0, 0, 0.5], ["Cu", "6c", 0, 0, 0.2353], ["Ga", "6c", 0, 0, 0.1316], ["Ga", "6c", 0, 0, 0.4034]], "relaxed_in": "r²SCAN", "starting_structure": "a calculated one from the Alexandria database"}, "values": {"unscreened_plasma_energy_of_free_electrons_eV": 5.57, "least_unscreened_plasma_energy_over_polarisations_eV": 4.0, "polarisation_of_plasmon_and_onset": "across c", "lowest_plasmon_eV": 14.44, "interband_onset_eV": null, "reflectance_percent": {"450 nm": 53, "550 nm": 52, "633 nm": 48, "650 nm": 48}, "permittivity_at_633_nm": {"ε1": 3.4, "ε2": 17}, "dip_in_reflectance": {"wavelength_nm": 710, "reflectance_percent": 46}, "interband_ε2": {"0.5 eV": 78, "0.75 eV": 37, "1 eV": 18, "1.25 eV": 14, "1.5 eV": 13, "2 eV": 17, "3 eV": 14, "5 eV": 9.7}, "colour_CIELAB": {"L*": 77, "a*": -3, "b*": -2, "C*": 3}, "sunlight_absorbed_by_an_opaque_piece_percent": 40, "daylight_through_a_10_nm_film_percent": 23, "width_of_hyperbolic_range_eV": 0.0, "absorption_of_a_small_sphere_in_water_um2_per_um3": {"400 to 700 nm": 14, "700 to 1350 nm": 7.5}, "mean_interband_ε2_from_800_to_2500_nm": 27}, "ground_state": {"method": "r²SCAN", "program": "dft", "energy_above_hull_meV_per_atom": 105, "magnetic_order": "none"}, "notes_on_the_results": {"notes": ["The free electrons' plasma energy is 5.57 eV (6.2 across c and 4.0 along c). The plasmon is given for light polarised across c, where the crystal conducts best. That polarisation's ε₁ first rises through zero at 1.65 eV, but with an ε₂ of 14 that is too damped to count as a plasmon. The lowest zero that is sharp, or has little loss, is the plasmon at 14.44 eV.", "Up to 8 eV, the mean ε₂ of the transitions between bands has a local peak of 20 at 2.3 eV. For light polarised across c, the ε₂ of the transitions between bands is already over 1 at 0.3 eV, the lowest energy that is looked at, so no onset is given. A clear window, in which it stays under 1 just above the plasmon, is looked for only where the plasmon lies under 5 eV.", "At 633 nm, depending on the polarisation, it reflects 50% across c and 44% along c, a contrast of 6 points.", "Between 0.5 and 5 eV, a small sphere of it in water absorbs with its most prominent peak at 1.64 eV, where its cross-section for each volume is 13 μm² per μm³ and ε is −2.2 + 13i for the polarisation that absorbs most. By 5 eV that cross-section has risen further, to 56. The sphere's plasmon needs ε₁ near −3.5 and a small ε₂.", "From 2.29 eV to 2.91 eV, ε₁ is negative for one polarisation and positive for another, and that is the widest of several such stretches. But to count as hyperbolic it has to be larger in size than ε₂ in both, and no such range is 0.05 eV wide. Within that stretch it comes nearest at 2.60 eV, where ε is −3.6 + 17i across c and 3.6 + 18i along c."]}, "run_times": {"this_property": ["r²SCAN single point with independent-particle optics (8 atoms, 578 k-points, 289-point k-mesh for the optics, 110 bands, k·p interpolation between the k-points): 43 s on 4 vCPUs (AMD EPYC)."]}}